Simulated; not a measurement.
{"formula": "BaAg2AlF8", "space_group": "P-1", "property": "refractive index and optical absorption", "method": {"name": "r²SCAN by independent particles, moved to HSE06's gap, without excitons, local fields, phonons or spin–orbit coupling", "program": "dft", "known_error": "We have no test on magnets, and in our tests on 54 other crystals with direct gaps over 1.2 eV, it missed the refractive index measured below the gap by 3% on average."}, "notes": ["The onsets share the error of HSE06's gap. We have no test on such magnets, and in our tests on 44 magnetic insulators of 3d metals HSE06 missed the measured gap by 0.7 eV on average.", "Coordinates of k are in the reciprocal axes of the conventional cell.", "The remaining notes are on the crystal's structure and ground state.", "r²SCAN can choose the wrong magnetic order, or give one to a crystal that really has none."], "caution": "Some of these results are doubtful; see the notes after them.", "values": {"refractive_index_at_long_wavelengths": 2.13, "electronic_permittivity": 4.54, "refractive_index_at_589_nm": 1.48, "refractive_index_at_589_nm_by_polarisation": {"along c": 1.16, "at 18° from a": 1.59, "at 24° from b": 1.66}, "birefringence_at_long_wavelengths": 1.216, "birefringence_at_589_nm": 0.502, "abbe_number": null, "onset_of_direct_absorption_at_1_per_μm_eV": 0.94, "onset_above_band_gap_eV": 0.03, "onset_of_direct_absorption_at_10_per_μm_eV": 0.96, "direct_absorption_at_589_nm_per_μm": 1.9, "efficiency_of_an_ideal_solar_cell_0.5_μm_thick_by_direct_absorption_percent": 25.1}, "structure": {"cell": {"a": 5.182, "b": 4.951, "c": 6.883, "alpha": 67.01, "beta": 85.43, "gamma": 82.66}, "sites": [["Ag", "2i", 0.4694, 0.4075, 0.2859], ["Ba", "1a", 0, 0, 0], ["Al", "1b", 0, 0, 0.5], ["F", "2i", 0.0137, 0.6785, 0.7491], ["F", "2i", 0.2252, 0.7964, 0.3793], ["F", "2i", 0.2648, 0.1222, 0.5876], ["F", "2i", 0.4591, 0.2509, 1.0147]], "relaxed_in": "r²SCAN", "starting_structure": "a calculated one from the Alexandria database"}, "ground_state": {"method": "r²SCAN", "program": "dft", "energy_above_hull_meV_per_atom": 70, "magnetic_order": "ferromagnetic", "kind_of_order_is_decided_in_this_method": false}, "notes_on_the_results": {"notes": ["Every transition is moved up by 0.55 eV, which makes the least direct gap 0.94 eV, as in HSE06. The band gap in HSE06 is 0.92 eV, and without phonons nothing is absorbed between the two.", "The transition across r²SCAN's least direct gap, at a point near k = (0.4, 0.23, −0.09), is weak: its Kane energy 2|p|²/m is 0.08 eV, as a mean over polarisations. No transition at that point up to 3.0 eV higher has a mean Kane energy of 1 eV. But absorption is strong just above that gap, so the transition across the least direct gap doesn't describe the edge.", "Some polarisation reaches 1 per μm at 0.94 eV, and at 1.04 eV all of them do, a spread of 0.09 eV. The first polarisation lies at 9° from c and the last at 25° from a, 87° apart.", "Up to 8 eV, the mean ε₂, smoothed by 0.1 eV, has 5 peaks, of which the lowest in energy and the most prominent are 9.0 at 1.1 eV, 1.2 at 3.0 eV, 0.83 at 3.6 eV and 0.67 at 4.5 eV.", "Light of 589 nm lies above the direct gap, so the index there is the real part of a complex one, which we haven't tested and which can change fast with the wavelength. The mean index rises by 0.2556 from 656 to 486 nm, for an Abbe number of 1.9, which doesn't count, since the crystal absorbs at or near those wavelengths.", "Sunlight (AM1.5G) offers 52.1 mA/cm² above the band gap of 0.92 eV, of which a film 500 nm thick on a mirror, with no reflection at its front, absorbs 43.5. With only the radiative loss of a perfect absorber with that gap, a film's efficiency would be 25.1%. That is as uncertain as the absorption near the edge.", "The shift exceeds the gap that it corrects, so the strength of the absorption near the edge is uncertain. Where that absorption is strong, the index is uncertain too, even at long wavelengths. In a magnet one shift for all transitions is crude, and those within an ion's own shell, which colour many such crystals, are missing.", "The remaining notes are on the crystal's structure and ground state.", "The crystal's relaxation moved far from the starting structure.", "The magnetic order is undecided, since the lowest states are too close to rank with confidence.", "In r²SCAN, a gap as narrow as this crystal's is often half the real one, or less."]}, "run_times": {"this_property": ["HSE06 single point with band energies, 2 runs (12 atoms, 48 k-points, bands at 6 k-points, spin-polarised): 37 to 42 s each on 16 vCPUs (AMD EPYC).", "PBEsol+U single point, 2 runs (12 atoms, 18 k-points, spin-polarised): 8 to 9 s each on 4 vCPUs (AMD EPYC).", "PBEsol+U search for the lowest filling of the orbitals (12 atoms, 18 k-points, spin-polarised, light settings): 10 s on 4 vCPUs (AMD EPYC).", "r²SCAN single point with independent-particle optics (12 atoms, 360 k-points, 180-point k-mesh for the optics, 95 bands, k·p interpolation between the k-points, spin-polarised): 51 s on 16 vCPUs (AMD EPYC).", "r²SCAN single point with independent-particle optics (12 atoms, 360 k-points, 1 k-point for the optics, 20 empty bands, spin-polarised): 67 s on 16 vCPUs (AMD EPYC).", "Together these used 54 vCPU-minutes."]}}